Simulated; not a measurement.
{"formula": "RbPdF3", "space_group": "Pm-3m", "property": "Bader charges", "method": {"name": "r²SCAN, with Bader's analysis of the density", "program": "our DFT code", "known_error": "In our tests on over 100 crystals, our DFT code's and VASP's mean charges of an element differed by 0.01 e in the median, and by about 0.3 e at most, in perchlorates, where our DFT code's match a calculation with all the electrons."}, "notes": ["A Bader charge is not an oxidation state: in a salt it's usually smaller, and in an alloy it also counts how the atoms share the space.", "Our own script averages the atoms' charges, and gives any maximum of the density on a bond between two like atoms of a non-metal or metalloid to those atoms.", "The remaining notes are on the crystal's structure and ground state.", "r²SCAN can choose the wrong magnetic order, or give one to a crystal that really has none."], "caution": "The crystal's structure or ground state is in some doubt; see the notes after the results.", "values": {"mean_charges_e": {"Rb": 0.91, "Pd": 1.28, "F": -0.73}, "mean_basin_volumes_Å3": {"Rb": 24.0, "Pd": 14.0, "F": 13.8}}, "structure": {"cell": {"a": 4.3}, "sites": [["Rb", "1a", 0, 0, 0], ["Pd", "1b", 0.5, 0.5, 0.5], ["F", "3c", 0, 0.5, 0.5]], "relaxed_in": "r²SCAN", "starting_structure": "a calculated one from the Materials Project"}, "ground_state": {"method": "r²SCAN", "program": "our DFT code", "energy_above_hull_meV_per_atom": 0, "magnetic_order": "antiferromagnetic"}, "notes_on_the_results": {"notes": ["The remaining notes are on the crystal's structure and ground state.", "Learned potentials relaxed some other structures of this formula and put them higher, and DFT didn't calculate them, so one may still be lower.", "Without a U, the gap in r²SCAN of a compound with moments on an open d shell can be several times too narrow."]}, "run_times": {"this_property": ["Our DFT code, r²SCAN single point with Bader charges (10 atoms, 6×6×6 k-mesh, spin-polarised): 14 s on 4 vCPUs (AMD EPYC)."]}}